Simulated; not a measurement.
{"formula": "La3Au2Ga4", "space_group": "C2/m", "property": "relaxed structure and formation energy", "method": {"name": "r²SCAN", "program": "our DFT code", "known_error": "On alloys and other crystals with few anions or none in our tests, it missed measured formation enthalpies by 0.05 eV per atom and volumes by 1.5% on average. Its competing phases and elements may have used any of our builds. Put on one zero, their energies agreed within 0.13 meV per atom in nine of ten, but about one magnetic run in fifty ended in another state."}, "notes": ["A learned potential took the relaxation's first steps, and DFT finished it. No distortion of lower symmetry was looked for, except any that an order of spins or orbitals brings, so the crystal may be unstable against one.", "The values with spin–orbit coupling rest on a further run, with no atom moved. All the others leave it out. In our tests on six compounds, our DFT code and VASP differed by 0.01 eV per atom on average in the coupling's effect on the formation energy.", "The hull is built from a list of measured and predicted phases of these elements, in the same method. Most of those were relaxed by a learned potential and then loosely by DFT, which in a few left the potential's cell as it was.", "In our tests the cohesive energies of 22 transition metals missed by 0.4 eV per atom on average, and a compound carries its elements' errors in proportion.", "The states at the Fermi level are averaged over about 0.1 eV.", "A label such as La1 counts that element's sites, in the structure's order.", "The formation energy is relative to double hcp La, fcc Au and α-Ga.", "Our list of phases has no other structure of this formula, so none was compared."], "structure": {"cell": {"a": 11.247, "b": 4.588, "c": 8.732, "beta": 109.98}, "sites": [["La", "2a", 0, 0, 0], ["La", "4i", 0.3266, 0, 0.3449], ["Au", "4i", 0.3978, 0, 0.7277], ["Ga", "4i", 0.0255, 0, 0.3637], ["Ga", "4i", 0.2575, 0, 0.9223]], "relaxed_in": "r²SCAN", "before_relaxation": {"source": "a calculated one from the Alexandria database", "space_group": "C2/m", "cell": {"a": 11.256, "b": 4.631, "c": 8.782, "beta": 111.01}, "sites": [["La", "2a", 0, 0, 0], ["La", "4i", 0.3261, 0, 0.3453], ["Au", "4i", 0.3986, 0, 0.7285], ["Ga", "4i", 0.0238, 0, 0.3623], ["Ga", "4i", 0.2566, 0, 0.9215]]}}, "values": {"formation_energy_eV_per_atom": -0.838, "energy_above_hull_meV_per_atom": 39, "cohesive_energy_eV_per_atom": 4.17, "band_gap_eV": 0.0, "states_at_fermi_level_per_eV_per_atom": 0.5, "unenhanced_sommerfeld_coefficient_mJ_per_K2_per_mol_of_atoms": 1.17, "density_g_per_cm3": 8.55, "volume_Å3_per_atom": 23.52, "magnetic_order": "none", "formation_energy_with_spin_orbit_eV_per_atom": -0.854, "band_gap_with_spin_orbit_eV": 0.0, "states_at_fermi_level_with_spin_orbit_per_eV_per_atom": 0.5, "dimensions_of_bonding": 3, "is_polar": false, "nearest_neighbours_Å": {"Ga–Ga": 2.63, "Au–Ga": 2.67, "La–Ga": 3.09, "La–Au": 3.16}, "neighbours": {"La1": "8 Ga (2 at 3.09, 2 at 3.19 and 4 at 3.45 Å), 4 Au at 3.22 Å and 2 La at 3.87 Å", "La2": "4 Au (1 at 3.16, 2 at 3.31 and 1 at 3.37 Å), 8 Ga at 3.17 to 3.50 Å and 2 La at 3.87 and 3.91 Å", "Au": "3 Ga (2 at 2.67 and 1 at 2.69 Å) and 6 La at 3.16 to 3.37 Å", "Ga1": "2 Ga at 2.63 and 3.31 Å, 2 Au at 2.67 Å and 6 La at 3.09 to 3.45 Å", "Ga2": "1 Au at 2.69 Å, 3 Ga (2 at 2.70 and 1 at 3.31 Å) and 6 La at 3.18 to 3.50 Å"}, "lowest_mixture_of_other_formulas": [{"formula": "LaAuGa", "space_group": "Imm2", "share_of_atoms": 0.667, "formation_energy_eV_per_atom": -0.905, "structure_is_from": "Alexandria"}, {"formula": "LaGa2", "space_group": "P6/mmm", "share_of_atoms": 0.333, "formation_energy_eV_per_atom": -0.819, "structure_is_from": "the Materials Project"}], "energy_above_that_mixture_meV_per_atom": 39}, "notes_on_the_results": {"notes": ["The relaxed crystal is itself among the listed phases, one from Alexandria.", "No lower state came from starting with parallel or opposed spins."]}, "run_times": {"relaxation_and_ground_state": ["The learned potential PET-MAD, first guess at the structure, which DFT may not use (9 atoms): 18 s on 4 vCPUs (AMD EPYC).", "Our DFT code, r²SCAN single point, 3 runs (9 atoms): from 16 s (192 k-points, light settings) to 21 s (50 k-points, spin-polarised) on 4 vCPUs (AMD EPYC), summing to 56 s.", "Our DFT code, r²SCAN single point, 10 runs: from 9 s (9 atoms, 480 k-points) to 22 s (18 atoms, 90 k-points, spin-polarised, light settings) on 16 vCPUs (AMD EPYC), summing to 2.2 min.", "Our DFT code, r²SCAN relaxation (9 atoms, 192 k-points, 6 steps): 17 s on 16 vCPUs (AMD EPYC).", "Our DFT code, r²SCAN single point with band energies (9 atoms, 240 k-points, bands at 264 k-points): 22 s on 16 vCPUs (AMD EPYC).", "Our DFT code, r²SCAN single point with density of states (9 atoms, 100 k-points, 800-point k-mesh for the density of states): 16 s on 16 vCPUs (AMD EPYC).", "Our DFT code, r²SCAN+SOC single point with density of states (9 atoms, 100 k-points, 800-point k-mesh for the density of states): 43 s on 16 vCPUs (AMD EPYC).", "Together these used 67 vCPU-minutes."]}}